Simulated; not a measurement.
{"series": "HfO2 with 4 Al on cation sites and 2 anion vacancies, in a cell of 32 formula units, as a (001) film", "what_changes": "the strain", "about": "These values are gathered from the members' own records, and the series may have further members that aren't given here. A pair of members is compared in the methods that have both. The methods disagree on it if two put it in opposite orders, each by more than any stated margin, and it's otherwise too close to tell if one is within that margin. Signs are counted likewise. A percentage is null where the mean size is within the margin. Agreement between methods doesn't show that they're right.", "quantities": [{"quantity": "the monoclinic (P2₁/c) phase's energy over that of the polar phase in the film's named orientation, in meV per formula unit", "methods_and_checks": ["DFT, from structures that the learned potential PET-MAD proposed. Each semilocal functional has its own relaxations, and any other method is a single point on those of r²SCAN+rVV10. A film is a bulk cell, strained from its own composition's stress-free polar phase. This phase takes its lowest orientation on that plane in r²SCAN+rVV10, while the polar one that it's set against isn't turned. The other methods mostly keep that orientation, which needn't be their lowest. The nearest checks against measurements follow, for r²SCAN+rVV10. The tetragonal phase's energy over the monoclinic's at 0 K, against the heats of that change in hot HfO2 and ZrO2: 28% too high on 2 values (mark 30%); the change is 98% off. This missed our marks. Whether the dopants with which one lab found a high remanent polarisation (Y, La, Sr, Ba, Nd, Sm and Er) favour polar over monoclinic HfO2, at 6.25%, more than those with a low one (Al, Ga, In, Mg, Co and Ni): 42 of 42 pairs go the right way. This met our marks. The order within either group wasn't tested. Which way HfO2's phases move with more Y, Sr, Ba, Mg or Ce, against experiment: 5 of 6 go the right way. This met our marks. The wrong one is Mg's."], "members": [{"member": "-2%", "note": "Its own record lists a doubt. Of two searches for the stress-free polar phase, before any neutral vacancy was added, the less distorted cell was kept, which lay 17% of the way to another phase or variant. The other, at 26%, was 27 meV per formula unit lower in r²SCAN+rVV10.", "r²SCAN": -73.7, "PBEsol": -78.1, "LDA": -74.0, "HSE06": -78.5}, {"member": "0%", "note": "Its own record lists a doubt. Of two searches for the stress-free polar phase, before any neutral vacancy was added, the less distorted cell was kept, which lay 17% of the way to another phase or variant. The other, at 26%, was 27 meV per formula unit lower in r²SCAN+rVV10.", "r²SCAN": -50.4, "PBEsol": -61.4, "LDA": -59.8, "HSE06": -57.4}, {"member": "2%", "note": "The polar phase isn't kept in r²SCAN. Its own record lists a doubt. Of two searches for the stress-free polar phase, before any neutral vacancy was added, the less distorted cell was kept, which lay 17% of the way to another phase or variant. The other, at 26%, was 27 meV per formula unit lower in r²SCAN+rVV10.", "PBEsol": -80.8, "LDA": -78.1, "HSE06": -77.9}]}, {"quantity": "the tetragonal (P4₂/nmc) phase's energy over that of the polar phase in the film's named orientation, in meV per formula unit", "methods_and_checks": ["DFT, from structures that the learned potential PET-MAD proposed. Each semilocal functional has its own relaxations, and any other method is a single point on those of r²SCAN+rVV10. A film is a bulk cell, strained from its own composition's stress-free polar phase. This phase takes its lowest orientation on that plane in r²SCAN+rVV10, while the polar one that it's set against isn't turned. The other methods mostly keep that orientation, which needn't be their lowest. The nearest checks against measurements follow, for r²SCAN+rVV10. The tetragonal phase's energy over the monoclinic's at 0 K, against the heats of that change in hot HfO2 and ZrO2: 28% too high on 2 values (mark 30%); the change is 98% off. This missed our marks. Whether the dopants with which one lab found a high remanent polarisation (Y, La, Sr, Ba, Nd, Sm and Er) favour polar over monoclinic HfO2, at 6.25%, more than those with a low one (Al, Ga, In, Mg, Co and Ni): 42 of 42 pairs go the right way. This met our marks. The order within either group wasn't tested. Which way HfO2's phases move with more Y, Sr, Ba, Mg or Ce, against experiment: 5 of 6 go the right way. This met our marks. The wrong one is Mg's."], "members": [{"member": "-2%", "note": "Its own record lists a doubt. Of two searches for the stress-free polar phase, before any neutral vacancy was added, the less distorted cell was kept, which lay 17% of the way to another phase or variant. The other, at 26%, was 27 meV per formula unit lower in r²SCAN+rVV10. The cell that is listed as tetragonal is so only on average. It has distorted with the cell's own period, and only 33% of the Hf and Zr that could have eight bonds keep them. An undistorted tetragonal phase would lie higher.", "r²SCAN": -53.2, "PBEsol": -53.9, "LDA": -61.7, "HSE06": -72.4}, {"member": "0%", "note": "Its own record lists a doubt. Of two searches for the stress-free polar phase, before any neutral vacancy was added, the less distorted cell was kept, which lay 17% of the way to another phase or variant. The other, at 26%, was 27 meV per formula unit lower in r²SCAN+rVV10. The cell that is listed as tetragonal is so only on average. It has distorted with the cell's own period, and only 38% of the Hf and Zr that could have eight bonds keep them. An undistorted tetragonal phase would lie higher.", "r²SCAN": -40.0, "PBEsol": -40.1, "LDA": -45.3, "HSE06": -45.8}, {"member": "2%", "note": "The polar phase isn't kept in r²SCAN. Its own record lists a doubt. Of two searches for the stress-free polar phase, before any neutral vacancy was added, the less distorted cell was kept, which lay 17% of the way to another phase or variant. The other, at 26%, was 27 meV per formula unit lower in r²SCAN+rVV10. The cell that is listed as tetragonal is so only on average. It has distorted with the cell's own period, and only 29% of the Hf and Zr that could have eight bonds keep them. An undistorted tetragonal phase would lie higher.", "PBEsol": -53.2, "LDA": -56.5, "HSE06": -60.2}]}, {"quantity": "the best-oriented polar phase's energy over that of the polar phase in the film's named orientation, in meV per formula unit", "methods_and_checks": ["DFT, from structures that the learned potential PET-MAD proposed. Each semilocal functional has its own relaxations, and any other method is a single point on those of r²SCAN+rVV10. A film is a bulk cell, strained from its own composition's stress-free polar phase. This phase takes its lowest orientation on that plane in r²SCAN+rVV10, while the polar one that it's set against isn't turned. The other methods mostly keep that orientation, which needn't be their lowest. The nearest checks against measurements follow, for r²SCAN+rVV10. The tetragonal phase's energy over the monoclinic's at 0 K, against the heats of that change in hot HfO2 and ZrO2: 28% too high on 2 values (mark 30%); the change is 98% off. This missed our marks. Whether the dopants with which one lab found a high remanent polarisation (Y, La, Sr, Ba, Nd, Sm and Er) favour polar over monoclinic HfO2, at 6.25%, more than those with a low one (Al, Ga, In, Mg, Co and Ni): 42 of 42 pairs go the right way. This met our marks. The order within either group wasn't tested. Which way HfO2's phases move with more Y, Sr, Ba, Mg or Ce, against experiment: 5 of 6 go the right way. This met our marks. The wrong one is Mg's."], "members": [{"member": "-2%", "note": "Its own record lists a doubt. Of two searches for the stress-free polar phase, before any neutral vacancy was added, the less distorted cell was kept, which lay 17% of the way to another phase or variant. The other, at 26%, was 27 meV per formula unit lower in r²SCAN+rVV10. In r²SCAN, the best-oriented polar phase relaxed to a structure nearer to the Pbcn phase.", "r²SCAN+rVV10": -10.8, "PBEsol": -10.6, "LDA": -13.0, "HSE06": -28.6}, {"member": "0%", "note": "Its own record lists a doubt. Of two searches for the stress-free polar phase, before any neutral vacancy was added, the less distorted cell was kept, which lay 17% of the way to another phase or variant. The other, at 26%, was 27 meV per formula unit lower in r²SCAN+rVV10.", "r²SCAN+rVV10": 0.0, "r²SCAN": 0.0, "PBEsol": 0.0, "LDA": 0.0, "HSE06": 0.0}, {"member": "2%", "note": "The polar phase isn't kept in r²SCAN. Its own record lists a doubt. Of two searches for the stress-free polar phase, before any neutral vacancy was added, the less distorted cell was kept, which lay 17% of the way to another phase or variant. The other, at 26%, was 27 meV per formula unit lower in r²SCAN+rVV10. The cell that is listed as the best-oriented polar phase is strongly distorted, and lies 25% of the way to the monoclinic phase.", "PBEsol": -17.5, "LDA": -15.1, "HSE06": -17.1}]}, {"quantity": "the polar phase's gap, in eV", "methods_and_checks": ["DFT, from structures that the learned potential PET-MAD proposed. Each semilocal functional has its own relaxations, and any other method is a single point on those of r²SCAN+rVV10. A film is a bulk cell, strained from its own composition's stress-free polar phase. The gap counts a defect's level. The nearest checks against measurements follow. The HSE06 gap, against a film of Hf0.5Zr0.5O2: 6% too high on 1 value (mark 10%). This met our marks."], "members": [{"member": "-2%", "note": "Its own record lists a doubt. Of two searches for the stress-free polar phase, before any neutral vacancy was added, the less distorted cell was kept, which lay 17% of the way to another phase or variant. The other, at 26%, was 27 meV per formula unit lower in r²SCAN+rVV10.", "r²SCAN+rVV10": 4.28, "r²SCAN": 4.38, "PBEsol": 3.78, "LDA": 3.7, "HSE06": 5.44}, {"member": "0%", "note": "Its own record lists a doubt. Of two searches for the stress-free polar phase, before any neutral vacancy was added, the less distorted cell was kept, which lay 17% of the way to another phase or variant. The other, at 26%, was 27 meV per formula unit lower in r²SCAN+rVV10.", "r²SCAN+rVV10": 4.34, "r²SCAN": 4.42, "PBEsol": 3.86, "LDA": 3.81, "HSE06": 5.5}, {"member": "2%", "note": "The polar phase isn't kept in r²SCAN. Its own record lists a doubt. Of two searches for the stress-free polar phase, before any neutral vacancy was added, the less distorted cell was kept, which lay 17% of the way to another phase or variant. The other, at 26%, was 27 meV per formula unit lower in r²SCAN+rVV10.", "r²SCAN+rVV10": 4.31, "PBEsol": 3.85, "LDA": 3.82, "HSE06": 5.46}], "agreement": {"margin": 0.03, "all methods": {"on_each_member's_sign": {"agree": 3, "disagree": 0}, "on_each_pair's_order": {"agree": 1, "disagree": 0, "too_close_to_tell": 2}}, "PBEsol against r²SCAN+rVV10": {"on_each_member's_sign": {"agree": 3, "disagree": 0}, "on_each_pair's_order": {"agree": 1, "disagree": 0, "too_close_to_tell": 2}, "mean_difference": -0.48, "mean_absolute_difference_as_percent_of_the_mean_size": 11.1, "mean_absolute_difference_in_changes_between_members_as_percent_of_their_mean_size": 66.7}, "LDA against r²SCAN+rVV10": {"on_each_member's_sign": {"agree": 3, "disagree": 0}, "on_each_pair's_order": {"agree": 1, "disagree": 0, "too_close_to_tell": 2}, "mean_difference": -0.533, "mean_absolute_difference_as_percent_of_the_mean_size": 12.4, "mean_absolute_difference_in_changes_between_members_as_percent_of_their_mean_size": 150.0}, "HSE06 against r²SCAN+rVV10": {"on_each_member's_sign": {"agree": 3, "disagree": 0}, "on_each_pair's_order": {"agree": 1, "disagree": 0, "too_close_to_tell": 2}, "mean_difference": 1.16, "mean_absolute_difference_as_percent_of_the_mean_size": 26.8, "mean_absolute_difference_in_changes_between_members_as_percent_of_their_mean_size": 16.7}, "r²SCAN against r²SCAN+rVV10": {"on_each_member's_sign": {"agree": 2, "disagree": 0}, "on_each_pair's_order": {"agree": 1, "disagree": 0}, "mean_difference": 0.09, "mean_absolute_difference_as_percent_of_the_mean_size": 2.1, "mean_absolute_difference_in_changes_between_members_as_percent_of_their_mean_size": 33.3}}}, {"quantity": "the barrier to uniform reversal across the cation planes, in meV per formula unit", "methods_and_checks": ["DFT, from structures that the learned potential PET-MAD proposed. Each semilocal functional has its own relaxations, and any other method is a single point on those of r²SCAN+rVV10. A film is a bulk cell, strained from its own composition's stress-free polar phase. A barrier is its top over the starting state, so it leaves out the larger climb from any lower structure on the way. Barriers have no measured values. The nearest checks against measurements follow, for r²SCAN+rVV10. The steepest slope of a uniform reversal's energy against its polarisation, on the route where it's least, against the coercive fields along c of (111) HfO2 films with Ce, Y or Zr: 7.7 times as large on 5 values (mark 50%). This missed our marks. Films switch by nuclei and moving walls."], "members": [{"member": "-2%", "note": "Its own record lists a doubt. Of two searches for the stress-free polar phase, before any neutral vacancy was added, the less distorted cell was kept, which lay 17% of the way to another phase or variant. The other, at 26%, was 27 meV per formula unit lower in r²SCAN+rVV10.", "r²SCAN+rVV10": 158.1, "r²SCAN": 178.1, "PBEsol": 153.5, "LDA": 143.9, "HSE06": 188.1}, {"member": "0%", "note": "Its own record lists a doubt. Of two searches for the stress-free polar phase, before any neutral vacancy was added, the less distorted cell was kept, which lay 17% of the way to another phase or variant. The other, at 26%, was 27 meV per formula unit lower in r²SCAN+rVV10. In r²SCAN, the reversed state of the route across the cation planes relaxed to a structure nearer to the monoclinic phase. In PBEsol, the reversed state of the route across the cation planes relaxed to a structure nearer to the monoclinic phase. In LDA, the reversed state of the route across the cation planes relaxed to a structure nearer to the monoclinic phase.", "r²SCAN+rVV10": 182.5, "HSE06": 216.3}, {"member": "2%", "note": "No value, as the reversed state relaxed to a structure nearer to the monoclinic phase."}], "agreement": {"margin": 2.0, "all methods": {"on_each_member's_sign": {"agree": 2, "disagree": 0}, "on_each_pair's_order": {"agree": 1, "disagree": 0}}, "HSE06 against r²SCAN+rVV10": {"on_each_member's_sign": {"agree": 2, "disagree": 0}, "on_each_pair's_order": {"agree": 1, "disagree": 0}, "mean_difference": 31.9, "mean_absolute_difference_as_percent_of_the_mean_size": 18.7, "mean_absolute_difference_in_changes_between_members_as_percent_of_their_mean_size": 15.6}}}, {"quantity": "the barrier on the lowest free path found, in meV per formula unit", "methods_and_checks": ["DFT, from structures that the learned potential PET-MAD proposed. Each semilocal functional has its own relaxations, and any other method is a single point on those of r²SCAN+rVV10. A film is a bulk cell, strained from its own composition's stress-free polar phase. A barrier is its top over the starting state, so it leaves out the larger climb from any lower structure on the way. On a free path the rows of atoms needn't reverse in step, so its barrier depends on the cell's size. The main method is r²SCAN+rVV10. The other methods have only the saddle that is highest in the main one. Barriers have no measured values. The nearest checks against measurements follow, for r²SCAN+rVV10. The steepest slope of a uniform reversal's energy against its polarisation, on the route where it's least, against the coercive fields along c of (111) HfO2 films with Ce, Y or Zr: 7.7 times as large on 5 values (mark 50%). This missed our marks. Films switch by nuclei and moving walls."], "members": [{"member": "-2%", "note": "Its own record lists a doubt. Of two searches for the stress-free polar phase, before any neutral vacancy was added, the less distorted cell was kept, which lay 17% of the way to another phase or variant. The other, at 26%, was 27 meV per formula unit lower in r²SCAN+rVV10. On the free path HSE06 has only a point at the r²SCAN+rVV10 top, and is much lower there. Its own top may lie elsewhere on that path and be higher.", "r²SCAN+rVV10": 5.9, "r²SCAN": 6.1, "PBEsol": 5.2, "LDA": 1.5, "HSE06": 1.8}, {"member": "0%", "note": "Its own record lists a doubt. Of two searches for the stress-free polar phase, before any neutral vacancy was added, the less distorted cell was kept, which lay 17% of the way to another phase or variant. The other, at 26%, was 27 meV per formula unit lower in r²SCAN+rVV10. The structure found as the free path's top lies no higher than an end of its path in r²SCAN (-9.7 meV per formula unit) and PBEsol (-5.9 meV per formula unit), so it's no top there, and isn't given as a barrier. On the free path HSE06 has only a point at the r²SCAN+rVV10 top, and is much lower there. Its own top may lie elsewhere on that path and be higher.", "r²SCAN+rVV10": 7.6, "LDA": 6.3, "HSE06": 1.4}, {"member": "2%", "note": "No value, for a reason that its own record gives."}], "agreement": {"margin": 2.0, "all methods": {"on_each_member's_sign": {"agree": 0, "disagree": 0, "too_close_to_tell": 2}, "on_each_pair's_order": {"agree": 0, "disagree": 0, "too_close_to_tell": 1}}, "LDA against r²SCAN+rVV10": {"on_each_member's_sign": {"agree": 1, "disagree": 0, "too_close_to_tell": 1}, "on_each_pair's_order": {"agree": 0, "disagree": 0, "too_close_to_tell": 1}, "mean_difference": -2.85, "mean_absolute_difference_as_percent_of_the_mean_size": 42.2, "mean_absolute_difference_in_changes_between_members_as_percent_of_their_mean_size": null}, "HSE06 against r²SCAN+rVV10": {"on_each_member's_sign": {"agree": 0, "disagree": 0, "too_close_to_tell": 2}, "on_each_pair's_order": {"agree": 0, "disagree": 0, "too_close_to_tell": 1}, "mean_difference": -5.15, "mean_absolute_difference_as_percent_of_the_mean_size": 76.3, "mean_absolute_difference_in_changes_between_members_as_percent_of_their_mean_size": null}}}, {"quantity": "the polarisation that reverses by the tetragonal structure, in μC/cm²", "methods_and_checks": ["DFT, from structures that the learned potential PET-MAD proposed. Each semilocal functional has its own relaxations, and any other method is a single point on those of r²SCAN+rVV10. A film is a bulk cell, strained from its own composition's stress-free polar phase. The nearest checks against measurements follow, for r²SCAN+rVV10. The polarisation by the tetragonal route, against spontaneous ones inferred from Y-doped HfO2 films: 12% off on 3 values (mark 20%). This met our marks. That polarisation, against √3 times the remanent one of (111) HfO2 films with Ce, Y or Zr: 2.1 times as large on 5 values (mark 20%); the changes are 46% off; 2 of 2 go the right way. This missed our marks. A remanent value counts only the part of a film that is polar and switches."], "members": [{"member": "-2%", "note": "Its own record lists a doubt. Of two searches for the stress-free polar phase, before any neutral vacancy was added, the less distorted cell was kept, which lay 17% of the way to another phase or variant. The other, at 26%, was 27 meV per formula unit lower in r²SCAN+rVV10. In LDA, the reversed state of the route by the tetragonal structure relaxed to a structure nearer to the tetragonal phase.", "r²SCAN+rVV10": 39.7, "r²SCAN": 39.3, "PBEsol": 39.5}, {"member": "0%", "note": "Its own record lists a doubt. Of two searches for the stress-free polar phase, before any neutral vacancy was added, the less distorted cell was kept, which lay 17% of the way to another phase or variant. The other, at 26%, was 27 meV per formula unit lower in r²SCAN+rVV10. In LDA, the reversed state of the route by the tetragonal structure relaxed to a structure nearer to the tetragonal phase.", "r²SCAN+rVV10": 33.4, "r²SCAN": 30.6, "PBEsol": 34.5}, {"member": "2%", "note": "No value, as the reversed state relaxed to a structure nearer to the monoclinic phase."}], "agreement": {"margin": 0.3, "all methods": {"on_each_member's_sign": {"agree": 2, "disagree": 0}, "on_each_pair's_order": {"agree": 1, "disagree": 0}}, "r²SCAN against r²SCAN+rVV10": {"on_each_member's_sign": {"agree": 2, "disagree": 0}, "on_each_pair's_order": {"agree": 1, "disagree": 0}, "mean_difference": -1.6, "mean_absolute_difference_as_percent_of_the_mean_size": 4.4, "mean_absolute_difference_in_changes_between_members_as_percent_of_their_mean_size": 38.1}, "PBEsol against r²SCAN+rVV10": {"on_each_member's_sign": {"agree": 2, "disagree": 0}, "on_each_pair's_order": {"agree": 1, "disagree": 0}, "mean_difference": 0.45, "mean_absolute_difference_as_percent_of_the_mean_size": 1.8, "mean_absolute_difference_in_changes_between_members_as_percent_of_their_mean_size": 20.6}}}, {"quantity": "the polarisation that reverses across the cation planes, in μC/cm²", "methods_and_checks": ["DFT, from structures that the learned potential PET-MAD proposed. Each semilocal functional has its own relaxations, and any other method is a single point on those of r²SCAN+rVV10. A film is a bulk cell, strained from its own composition's stress-free polar phase. The nearest checks against measurements follow, for r²SCAN+rVV10. The polarisation by the tetragonal route, against spontaneous ones inferred from Y-doped HfO2 films: 12% off on 3 values (mark 20%). This met our marks. That polarisation, against √3 times the remanent one of (111) HfO2 films with Ce, Y or Zr: 2.1 times as large on 5 values (mark 20%); the changes are 46% off; 2 of 2 go the right way. This missed our marks. A remanent value counts only the part of a film that is polar and switches."], "members": [{"member": "-2%", "note": "Its own record lists a doubt. Of two searches for the stress-free polar phase, before any neutral vacancy was added, the less distorted cell was kept, which lay 17% of the way to another phase or variant. The other, at 26%, was 27 meV per formula unit lower in r²SCAN+rVV10.", "r²SCAN+rVV10": 82.9, "r²SCAN": 84.1, "PBEsol": 82.3, "LDA": 82.3}, {"member": "0%", "note": "Its own record lists a doubt. Of two searches for the stress-free polar phase, before any neutral vacancy was added, the less distorted cell was kept, which lay 17% of the way to another phase or variant. The other, at 26%, was 27 meV per formula unit lower in r²SCAN+rVV10. In r²SCAN, the reversed state of the route across the cation planes relaxed to a structure nearer to the monoclinic phase. In PBEsol, the reversed state of the route across the cation planes relaxed to a structure nearer to the monoclinic phase. In LDA, the reversed state of the route across the cation planes relaxed to a structure nearer to the monoclinic phase.", "r²SCAN+rVV10": 87.0}, {"member": "2%", "note": "No value, as the reversed state relaxed to a structure nearer to the monoclinic phase."}]}]}